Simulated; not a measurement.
{"formula": "Cu2NiGe", "space_group": "I4/mmm", "property": "plasma frequency and Fermi velocity", "method": {"name": "r²SCAN", "program": "The DFT code and BoltzTraP2 26.3.1", "known_error": "In our tests on 28 metals, its plasma frequencies missed the measured ones by 13% in the median and were mostly too high, most of all in the magnets Fe and FeSn, at 1.7 and 2.6 times the measured."}, "notes": ["BoltzTraP2 interpolated the bands from 380 irreducible k-points. The sums over the Fermi surface are at 300 K, without spin–orbit coupling. The plasma frequency is Drude's, unscreened. All electrons are taken to have one mean free path λ, which isn't calculated. Correlations that make electrons heavier are left out."], "values": {"plasma_frequency_eV": 6.97, "rms_fermi_velocity_1e5_m_per_s": 7.96, "resistivity_times_mean_free_path_1e-16_ohm_m2": 8.37, "lowest_plasma_frequency_eV": 5.59, "highest_plasma_frequency_eV": 7.57, "resistivity_times_mean_free_path_along_best_axis_1e-16_ohm_m2": 7.37, "resistivity_times_mean_free_path_along_worst_axis_1e-16_ohm_m2": 11.5}, "structure": {"cell": {"a": 3.508, "c": 7.697}, "sites": [["Cu", "4d", 0, 0.5, 0.25], ["Ni", "2a", 0, 0, 0], ["Ge", "2b", 0, 0, 0.5]], "relaxed_in": "r²SCAN", "starting_structure": "a calculated one from the Alexandria database"}, "ground_state": {"method": "r²SCAN", "program": "dft", "energy_above_hull_meV_per_atom": 84, "magnetic_order": "none"}, "notes_on_the_results": {"notes": ["The plasma frequency is 7.57 eV in the ab plane and 5.59 along c, with a root mean square of 6.97. On their own k-mesh, these sums have 0.35 states per eV and atom at the Fermi level.", "The resistivity times λ is 7.37 × 10⁻¹⁶ Ω m² in the ab plane and 11.5 along c, with a harmonic mean of 8.37."]}, "run_times": {"this_property": ["r²SCAN single point with band energies, 3 runs (4 atoms, 972 k-points): from 10 s (bands at 153 k-points) to 19 s (bands at 320 k-points) on 4 vCPUs (Intel Xeon), summing to 44 s.", "BoltzTraP2, band interpolation and Boltzmann transport, 2 runs (4 atoms, 3 bands): 7 s (153 irreducible k-points) and 9 s (380 irreducible k-points) on 4 vCPUs (Intel Xeon).", "Together these used 4.0 vCPU-minutes."]}}